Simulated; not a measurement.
{"formula": "SrLaAuSe3", "space_group": "Pnma", "property": "Bader charges", "method": {"name": "r²SCAN+rVV10, with Bader's analysis of the density", "program": "our DFT code", "known_error": "In our tests on over 100 crystals, our DFT code's and VASP's mean charges of an element differed by 0.01 e in the median, and by about 0.3 e at most, in perchlorates, where our DFT code's match a calculation with all the electrons."}, "notes": ["Sites are numbered by element in the order of the structure's list, and are given only where an element's atoms differ by 0.05 e or more.", "A Bader charge is not an oxidation state: in a salt it's usually smaller, and in an alloy it also counts how the atoms share the space.", "Our own script averages the atoms' charges, and gives any maximum of the density on a bond between two like atoms of a non-metal or metalloid to those atoms.", "The values leave out spin–orbit coupling.", "The remaining notes are on the crystal's structure and ground state.", "The gap in r²SCAN+rVV10 is typically 20 to 30% too narrow, by our tests."], "values": {"mean_charges_e": {"Sr": 1.54, "La": 1.82, "Au": -0.26, "Se": -1.03}, "charges_of_unlike_sites_e": {"Se1": -1.02, "Se2": -0.97, "Se3": -1.11}, "mean_basin_volumes_Å3": {"Sr": 19.6, "La": 21.1, "Au": 24.3, "Se": 32.0}}, "structure": {"cell": {"a": 11.043, "b": 4.231, "c": 13.797}, "sites": [["Sr", "4c", 0.2259, 0.25, 0.0049], ["La", "4c", 0.4855, 0.25, 0.2426], ["Au", "4c", 0.2596, 0.25, 0.7207], ["Se", "4c", 0.0836, 0.25, 0.5972], ["Se", "4c", 0.2389, 0.25, 0.3404], ["Se", "4c", 0.4509, 0.25, 0.6076]], "relaxed_in": "r²SCAN+rVV10", "starting_structure": "a calculated one from the Open Quantum Materials Database"}, "ground_state": {"method": "r²SCAN+rVV10", "program": "our DFT code", "energy_above_hull_meV_per_atom": 68, "magnetic_order": "none"}, "run_times": {"this_property": ["Our DFT code, r²SCAN+rVV10 single point with Bader charges (24 atoms, 72 k-points): 36 s on 16 vCPUs (Intel Xeon)."]}}